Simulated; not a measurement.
{"formula": "BaMn3Ti18O38", "space_group": "P-1", "property": "refractive index and optical absorption", "method": {"name": "r²SCAN+U by independent particles, moved to HSE06's gap, without excitons, local fields, phonons or spin–orbit coupling", "program": "dft", "known_error": "We have no test on magnets, and in our tests on 54 other crystals with direct gaps over 1.2 eV, it missed the refractive index measured below the gap by 3% on average."}, "notes": ["HSE06 can hold up moments and open a false gap in a compound that is really a metal, as many with one d electron or a mixed valence are.", "The onsets share the error of HSE06's gap. In our tests on 44 magnetic insulators of 3d metals, HSE06 missed the measured gap, mostly an edge of absorption, by 0.7 eV on average, and was usually too wide.", "Coordinates of k are in the reciprocal axes of the conventional cell.", "The remaining notes are on the crystal's structure and ground state.", "The crystal's structure is within 0.1 Å of space group R-3.", "In our tests on oxides, the gap in r²SCAN with a U missed measured ones by 0.5 eV on average, and was about as often too wide as too narrow.", "r²SCAN+U can choose the wrong magnetic order, or give one to a crystal that really has none.", "With a U, an order of the d orbitals can distort a crystal far more than it really does."], "caution": "Some of these results are doubtful; see the notes after them.", "structure": {"cell": {"a": 9.206, "b": 9.218, "c": 9.244, "alpha": 68.99, "beta": 69.08, "gamma": 69.11}, "sites": [["Ba", "1a", 0, 0, 0], ["Mn", "1h", 0.5, 0.5, 0.5], ["Mn", "2i", 0.31, 0.3091, 0.3101], ["Ti", "2i", 0.0211, 0.1233, 0.3477], ["Ti", "2i", 0.0866, 0.4711, 0.6367], ["Ti", "2i", 0.1204, 0.3544, 0.021], ["Ti", "2i", 0.1515, 0.7173, 0.3121], ["Ti", "2i", 0.2835, 0.6901, 0.8482], ["Ti", "2i", 0.3105, 0.1514, 0.7155], ["Ti", "2i", 0.3544, 0.0223, 0.1188], ["Ti", "2i", 0.3587, 0.9154, 0.5286], ["Ti", "2i", 0.4689, 0.6366, 0.0875], ["O", "2i", 0.0095, 0.4877, 0.8507], ["O", "2i", 0.0613, 0.7558, 0.8564], ["O", "2i", 0.0743, 0.2438, 0.7061], ["O", "2i", 0.081, 0.6994, 0.539], ["O", "2i", 0.1322, 0.4892, 0.3919], ["O", "2i", 0.1491, 0.9889, 0.5129], ["O", "2i", 0.1549, 0.9373, 0.2378], ["O", "2i", 0.2136, 0.2111, 0.2087], ["O", "2i", 0.2428, 0.1522, 0.9374], ["O", "2i", 0.2455, 0.7039, 0.0749], ["O", "2i", 0.2938, 0.9253, 0.7563], ["O", "2i", 0.2986, 0.4577, 0.9219], ["O", "2i", 0.3055, 0.3753, 0.627], ["O", "2i", 0.3703, 0.6953, 0.6254], ["O", "2i", 0.377, 0.6266, 0.3051], ["O", "2i", 0.3909, 0.132, 0.4911], ["O", "2i", 0.4586, 0.9229, 0.2975], ["O", "2i", 0.485, 0.852, 0.0093], ["O", "2i", 0.4894, 0.3925, 0.1321]], "relaxed_in": "r²SCAN+U (U = 1.7 eV on Mn and 1.4 eV on Ti)", "starting_structure": "a measured one from the Crystallography Open Database"}, "values": {"refractive_index_at_long_wavelengths": 2.53, "electronic_permittivity": 6.4, "refractive_index_at_589_nm": 2.2, "refractive_index_at_589_nm_by_polarisation": {"at 52° from a": 1.98, "at 25° from c": 2.26, "at 34° from b": 2.34}, "birefringence_at_long_wavelengths": 0.288, "birefringence_at_589_nm": 0.359, "abbe_number": null, "onset_of_direct_absorption_at_1_per_μm_eV": 1.13, "onset_above_band_gap_eV": 0.07, "onset_of_direct_absorption_at_10_per_μm_eV": 1.5, "direct_absorption_at_589_nm_per_μm": 5.3, "efficiency_of_an_ideal_solar_cell_0.5_μm_thick_by_direct_absorption_percent": 29.9}, "ground_state": {"method": "r²SCAN+U", "program": "dft", "energy_above_hull_meV_per_atom": 0, "magnetic_order": "ferrimagnetic", "kind_of_order_is_decided_in_this_method": false}, "notes_on_the_results": {"notes": ["Every transition is moved up by 0.58 eV, which makes the least direct gap 1.07 eV, as in HSE06. That is also its band gap, to within 0.02 eV.", "The transition across r²SCAN+U's least direct gap, at the zone-boundary point k = (0.5, 0.5, 0), is forbidden or nearly so: its Kane energy 2|p|²/m is under 0.01 eV. No transition at that point up to 3.0 eV higher has a mean Kane energy of 1 eV.", "Some polarisation reaches 1 per μm at 1.07 eV, and at 1.30 eV all of them do, a spread of 0.24 eV. The first polarisation lies at 20° from a and the last at 52° from c, 67° apart.", "Up to 8 eV, the mean ε₂, smoothed by 0.1 eV, has peaks of 3.6 at 1.7 eV and 7.1 at 5.4 eV.", "Light of 589 nm lies above the direct gap, so the index there is the real part of a complex one, which we haven't tested and which can change fast with the wavelength. The mean index rises by 0.3598 from 656 to 486 nm, for an Abbe number of 3.3, which doesn't count, since the crystal absorbs at or near those wavelengths.", "Sunlight (AM1.5G) offers 45.1 mA/cm² above the band gap of 1.06 eV, of which a film 500 nm thick on a mirror, with no reflection at its front, absorbs 42.2. With only the radiative loss of a perfect absorber with that gap, a film's efficiency would be 29.9%. That is as uncertain as the absorption near the edge.", "The shift exceeds the gap that it corrects, so the strength of the absorption near the edge is uncertain. Where that absorption is strong, the index is uncertain too, even at long wavelengths. In a magnet one shift for all transitions is crude, and those within an ion's own shell, which colour many such crystals, are missing.", "The remaining notes are on the crystal's structure and ground state.", "The crystal's relaxation began in space group R-3 with 60 atoms in the primitive cell, and didn't keep that symmetry.", "The magnetic order is undecided, since the lowest states are too close to rank with confidence."]}, "run_times": {"this_property": ["HSE06 single point with band energies (60 atoms, 12 k-points, bands at 8 k-points, spin-polarised): 6.1 min on 32 vCPUs (AMD EPYC).", "r²SCAN+U single point with independent-particle optics (60 atoms, 4×4×4 k-mesh, 519 bands, k·p interpolation between the k-points, spin-polarised): 9.0 min on 16 vCPUs (AMD EPYC).", "r²SCAN+U single point with independent-particle optics (60 atoms, 4×4×4 k-mesh, 1 k-point for the optics, 177 empty bands, spin-polarised): 12 min on 16 vCPUs (AMD EPYC).", "Together these used 8.7 vCPU-hours."]}}